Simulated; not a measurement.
{"formula": "Ni12InSn3", "space_group": "P4/mmm", "property": "electric field gradients and quadrupole couplings", "method": {"name": "r²SCAN", "program": "our DFT code", "known_error": "In our tests on 74 crystals, none a known magnet or with a U, 83 quadrupole couplings lay typically 10% from the measured ones, but small ones can be far off, and in four salts with nearly degenerate d orbitals Fe's Mössbauer splittings were mostly 1.6 to 3 times too large."}, "notes": ["The gradients are for atoms at rest. Vzz is the tensor's principal value of largest size. A coupling is the size of eQVzz/h, for the isotope's tabulated quadrupole moment Q (Stone, IAEA, INDC(NDS)-0833, 2021). A site's number counts its element's sites in the structure's order.", "Spin–orbit coupling is left out, which can move the gradients at and beside In and Sn. In our tests it moved some heavy elements' by next to nothing, and Bi's in Bi₂Se₃ by over half.", "The gradients are those of the magnetic state, whose order, uneven filling of the orbitals or slight distortion can give a site a gradient or an asymmetry that the structure's symmetry forbids. Where it makes a site's atoms differ, the largest is given. An NQR line leaves out the hyperfine field of that order, which would split it."], "caution": "Some of these results are doubtful; see the notes after them.", "structure": {"cell": {"a": 3.691, "c": 14.758}, "sites": [["Ni", "1a", 0, 0, 0], ["Ni", "1b", 0, 0, 0.5], ["Ni", "2g", 0, 0, 0.251], ["Ni", "4i", 0, 0.5, 0.1258], ["Ni", "4i", 0, 0.5, 0.3751], ["In", "1c", 0.5, 0.5, 0], ["Sn", "1d", 0.5, 0.5, 0.5], ["Sn", "2h", 0.5, 0.5, 0.2499]], "relaxed_in": "r²SCAN", "starting_structure": "a calculated one from the Alexandria database"}, "values": {"sites": {"Ni1": {"Vzz_1e21_V_per_m2": -0.52, "asymmetry": 0.0, "isotope": "61Ni", "quadrupole_coupling_size_MHz": 2.03, "highest_NQR_line_MHz": 1.02}, "Ni2": {"Vzz_1e21_V_per_m2": -3.94, "asymmetry": 0.0, "isotope": "61Ni", "quadrupole_coupling_size_MHz": 15.4, "highest_NQR_line_MHz": 7.72}, "Ni3": {"Vzz_1e21_V_per_m2": -3.64, "asymmetry": 0.0, "isotope": "61Ni", "quadrupole_coupling_size_MHz": 14.2, "highest_NQR_line_MHz": 7.12}, "Ni4": {"Vzz_1e21_V_per_m2": -2.08, "asymmetry": 0.09, "isotope": "61Ni", "quadrupole_coupling_size_MHz": 8.16, "highest_NQR_line_MHz": 4.08}, "Ni5": {"Vzz_1e21_V_per_m2": -3.87, "asymmetry": 0.03, "isotope": "61Ni", "quadrupole_coupling_size_MHz": 15.1, "highest_NQR_line_MHz": 7.58}, "In": {"Vzz_1e21_V_per_m2": 0.21, "asymmetry": 0.0, "Vzz_axis": "along c", "isotope": "115In", "quadrupole_coupling_size_MHz": 3.87, "highest_NQR_line_MHz": 0.646}, "Sn1": {"Vzz_1e21_V_per_m2": 0.18, "asymmetry": 0.0}, "Sn2": {"Vzz_1e21_V_per_m2": -0.07, "asymmetry": 0.0}}}, "ground_state": {"method": "r²SCAN", "program": "our DFT code", "energy_above_hull_meV_per_atom": 23, "magnetic_order": "ferromagnetic", "kind_of_order_is_decided_in_this_method": false}, "notes_on_the_results": {"notes": ["At In, a coarser mesh of k-points changes the gradient by 22%.", "By Löwdin's projections, In's p orbital along the axis of Vzz holds 0.86 electrons, and the two across it 0.86 each on average. These counts move charge from anions to cations, so they compare only between sites with like neighbours, and to about 0.03 electron. In our tests an imbalance of under 0.2 electron followed the gradient poorly.", "The gradient at Ni1, Ni2, Ni3, Ni4 and Ni5 is less sure than the known error says. In our repeats of gradients over 0.3 × 10²¹ V/m² that passed our other checks, our DFT code's and VASP's sizes differed by over a quarter at 17 of 48 sites of Ni and 12 of 44 of Ir, against 4% of all others.", "At Ni1, Ni2, Ni3, Ni4, Ni5, Sn1 and Sn2, a coarser mesh of k-points may change the gradient by up to a quarter, or by 0.04 × 10²¹ V/m² where it is small.", "The remaining notes are on the crystal's structure and ground state.", "The magnetic order is undecided, since the lowest states are too close to rank with confidence. DFT often gives a metal weak moments that the real one lacks, so this one's may not be real."]}, "run_times": {"this_property": ["Our DFT code, r²SCAN single point with electric field gradients, 2 runs (16 atoms, spin-polarised): 79 s (484 k-points) and 1.9 min (864 k-points) on 16 vCPUs (Intel Xeon).", "Our DFT code, r²SCAN single point (16 atoms, 1,296 k-points, spin-polarised): 3.5 min on 16 vCPUs (Intel Xeon).", "Together these used 1.8 vCPU-hours."]}}